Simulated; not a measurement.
{"formula": "K2B4O5(OH)4·H2O", "space_group": "P-1", "property": "elastic stiffness", "method": {"name": "r²SCAN, from the stresses under strains of about 1% with the atoms relaxed, at 0 K", "program": "dft", "known_error": "In our tests of r²SCAN on semiconductors and insulators without moments, the bulk modulus was typically 6% from the measured one (167 crystals), and the shear modulus 4%, mostly too high (57)."}, "notes": ["The constants are the independent ones, in Voigt's notation, with x along a and y in the plane of a and b.", "The first three moduli are a polycrystal's, as Hill's means of Reuss's and Voigt's bounds, and they give the sound speeds and the Debye temperature. The hydrostatic bulk modulus is a single crystal's, in the limit of zero pressure. The minimum conductivity is Cahill's estimate of what vibrations alone would carry in the same solid fully disordered, at high temperature, and isn't the crystal's.", "An elastically stable crystal can still have unstable vibrations.", "The remaining notes are on the crystal's structure and ground state.", "The gap in r²SCAN is typically 20 to 30% too narrow, by our tests."], "values": {"bulk_modulus_GPa": 33.6, "shear_modulus_GPa": 14.3, "young_modulus_GPa": 37.5, "poisson_ratio": 0.31, "elastically_stable": true, "elastic_constants_GPa": {"C11": 59.9, "C12": 22.9, "C13": 24.7, "C22": 56.0, "C23": 19.4, "C33": 56.2, "C44": 15.2, "C55": 12.1, "C66": 13.6, "C14": -1.7, "C15": -4.3, "C16": 1.0, "C24": 2.2, "C25": -2.3, "C26": 3.3, "C34": 0.6, "C35": -1.0, "C36": -0.9, "C45": 1.8, "C46": -4.8, "C56": -3.0}, "density_g_per_cm3": 2.14, "hydrostatic_bulk_modulus_GPa": 33.3, "bulk_modulus_bounds_GPa": [33.3, 34.0], "shear_modulus_bounds_GPa": [13.3, 15.2], "universal_anisotropy_index": 0.72, "bulk_over_shear_modulus": 2.36, "young_moduli_along_x_y_z_GPa": [43.6, 43.3, 43.6], "linear_compressibilities_along_x_y_z_per_TPa": [8.54, 11.3, 10.2], "longitudinal_sound_speed_km_per_s": 4.96, "transverse_sound_speed_km_per_s": 2.58, "mean_sound_speed_km_per_s": 2.89, "debye_temperature_K": 397, "minimum_lattice_thermal_conductivity_W_per_m_K": 1.2}, "structure": {"cell": {"a": 7.136, "b": 7.817, "c": 8.953, "alpha": 68.42, "beta": 87.21, "gamma": 74.49}, "sites": [["K", "2i", 0.0917, 0.121, 0.2008], ["K", "2i", 0.2057, 0.5947, 0.1981], ["H", "2i", 0.0989, 0.7661, 0.505], ["H", "2i", 0.3508, 0.6598, 0.834], ["H", "2i", 0.3675, 0.9197, 0.0624], ["H", "2i", 0.3663, 0.6428, 0.5208], ["H", "2i", 0.5071, 0.8918, 0.7605], ["H", "2i", 0.4412, 0.2218, 0.3579], ["B", "2i", 0.1529, 0.2332, 0.5693], ["B", "2i", 0.2617, 0.1153, 0.8528], ["B", "2i", 0.292, 0.4334, 0.8255], ["B", "2i", 0.4625, 0.2655, 0.6496], ["O", "2i", 0.0202, 0.2624, 0.4483], ["O", "2i", 0.1171, 0.1437, 0.7257], ["O", "2i", 0.2049, 0.2902, 0.8969], ["O", "2i", 0.256, 0.9469, 0.9896], ["O", "2i", 0.2591, 0.5818, 0.8807], ["O", "2i", 0.3137, 0.2974, 0.523], ["O", "2i", 0.3474, 0.7519, 0.4182], ["O", "2i", 0.4125, 0.4344, 0.7008], ["O", "2i", 0.4577, 0.0978, 0.7891], ["O", "2i", 0.4551, 0.2372, 0.2453]], "relaxed_in": "r²SCAN", "starting_structure": "a measured one from the Crystallography Open Database"}, "ground_state": {"method": "r²SCAN", "program": "dft", "energy_above_hull_meV_per_atom": 0, "magnetic_order": "none"}, "run_times": {"this_property": ["r²SCAN relaxation in a fixed cell for the elastic constants, 13 runs (44 atoms, 48 k-points): from 25 s to 54 s (both of those: 8 steps) on 16 vCPUs, summing to 7.6 min."]}}